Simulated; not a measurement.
{"formula": "Mn2ScO4", "space_group": "Imma", "property": "band gap and magnetic moments under pressure", "method": {"name": "r²SCAN+U (U = 1.7 eV on Mn), from cells of slightly less and more volume with the shape and atoms relaxed, at 0 K", "program": "dft", "known_error": "In our tests of r²SCAN on nine mostly stiff crystals without moments, the gap's dE/d ln V was on average 1.0 eV from the measured one and its dE/dP 7 meV per GPa, though a soft crystal's error per GPa can be many times that, and those tests say nothing of a magnet's slopes."}, "notes": ["The remaining notes are on the crystal's structure and ground state.", "In our tests on oxides, the gap in r²SCAN with a U missed measured ones by 0.5 eV on average, and was about as often too wide as too narrow.", "r²SCAN+U can choose the wrong magnetic order, or give one to a crystal that really has none."], "values": {"gap_slope_with_pressure_meV_per_GPa": -8.5, "gap_slope_with_log_volume_eV": 1.25, "least_direct_gap_slope_with_log_volume_eV": 1.29, "log_moment_slope_with_log_volume": 0.2, "hydrostatic_bulk_modulus_GPa": 147}, "structure": {"cell": {"a": 5.908, "b": 6.185, "c": 9.026}, "sites": [["Mn", "4c", 0.25, 0.25, 0.25], ["Mn", "4e", 0, 0.25, 0.6323], ["Sc", "4a", 0, 0, 0], ["O", "8h", 0, 0.0381, 0.2392], ["O", "8i", 0.2322, 0.25, 0.0034]], "relaxed_in": "r²SCAN+U (U = 1.7 eV on Mn)", "starting_structure": "a calculated one from the Materials Project"}, "ground_state": {"method": "r²SCAN+U", "program": "dft", "energy_above_hull_meV_per_atom": 36, "band_gap_eV": 0.94, "magnetic_order": "antiferromagnetic"}, "notes_on_the_results": {"notes": ["With 2% less and more volume (steps of 0.02 in ln V), and the shape and atoms relaxed, in the same magnetic order, the pressure changes by +3.08 and −2.81 GPa, which is a bulk modulus of 147 GPa. Each 1% of volume changes a by 0.30%, b by 0.26% and c by 0.45%.", "The r²SCAN+U gap changes by −23 meV when squeezed and by +27 meV when stretched, so dE/d ln V is 1.25 eV and dE/dP is −8.5 meV per GPa.", "The least direct gap changes by −24 meV when squeezed and by +27 meV when stretched, so its dE/d ln V is 1.29 eV and its dE/dP is −8.8 meV per GPa.", "The integral of the spin density's size, which is 1.28 μB per atom, changes by −0.40% when squeezed and by +0.39% when stretched, so d ln m/d ln V is 0.20."]}, "run_times": {"this_property": ["r²SCAN+U relaxation in a fixed cell, 6 runs (14 atoms, 245 k-points, spin-polarised): from 27 s (2 steps) to 93 s (5 steps) on 16 vCPUs (AMD EPYC), summing to 5.0 min.", "r²SCAN+U single point with band energies, 3 runs (14 atoms, 245 k-points, bands at 76 k-points, spin-polarised): 17 to 23 s each on 16 vCPUs (AMD EPYC), summing to 63 s.", "Together these used 96 vCPU-minutes."]}}